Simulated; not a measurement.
{"formula": "RbLa(NH2)4", "space_group": "C2/c", "property": "refractive index and optical absorption", "method": {"name": "r²SCAN by independent particles, moved to HSE06's gap, without excitons, local fields, phonons or spin–orbit coupling", "program": "dft", "known_error": "In our tests on 54 crystals with direct gaps over 1.2 eV, it missed the refractive index measured below the gap by 3% on average, while Abbe numbers were about a quarter too high, and absorption near the edge was often only half the measured."}, "notes": ["r²SCAN misplaces the f levels of La, so the transitions from or to them are unreliable.", "The onsets share the error of HSE06's gap. In our tests on 150 semiconductors to which it gave 1 to 4 eV, HSE06 missed the measured gap by 0.3 eV on average, and was up to about 1 eV too narrow in ionic ones.", "The remaining notes are on the crystal's structure and ground state.", "The gap in r²SCAN is typically 20 to 30% too narrow, by our tests."], "values": {"refractive_index_at_long_wavelengths": 1.65, "electronic_permittivity": 2.72, "refractive_index_at_589_nm": 1.68, "refractive_index_at_589_nm_by_polarisation": {"at 48° from a": 1.65, "at 21° from c": 1.68, "along b": 1.7}, "birefringence_at_long_wavelengths": 0.036, "birefringence_at_589_nm": 0.046, "abbe_number": 31, "onset_of_direct_absorption_at_1_per_μm_eV": 4.23, "onset_above_band_gap_eV": 0.38, "onset_of_direct_absorption_at_10_per_μm_eV": 5.52, "direct_absorption_at_589_nm_per_μm": 0, "efficiency_of_an_ideal_solar_cell_0.5_μm_thick_by_direct_absorption_percent": 0.0}, "structure": {"cell": {"a": 7.496, "b": 17.689, "c": 6.108, "beta": 117.53}, "sites": [["Rb", "4e", 0, 0.1908, 0.25], ["La", "4e", 0, 0.4286, 0.25], ["N", "8f", 0.2119, 0.4546, 0.7079], ["N", "8f", 0.2172, 0.3317, 0.192], ["H", "8f", 0.1387, 0.1572, 0.7736], ["H", "8f", 0.1488, 0.0212, 0.2202], ["H", "8f", 0.1595, 0.3043, 0.0259], ["H", "8f", 0.2144, 0.4218, 0.8472]], "relaxed_in": "r²SCAN", "starting_structure": "a guess, made by putting other elements into another crystal's structure, and relaxing or resizing it with learned potentials"}, "ground_state": {"method": "r²SCAN", "program": "dft", "energy_above_hull_meV_per_atom": 0, "magnetic_order": "none"}, "notes_on_the_results": {"notes": ["Every transition is moved up by 0.90 eV, which makes the least direct gap 4.00 eV, as in HSE06. The band gap in HSE06 is 3.85 eV, and without phonons nothing is absorbed between the two.", "The transition across r²SCAN's least direct gap, at Γ, is forbidden or nearly so: its Kane energy 2|p|²/m is under 0.01 eV. The first transition at that point whose mean Kane energy is 1 eV or more lies 0.22 eV higher.", "Some polarisation reaches 1 per μm at 4.11 eV, and at 4.40 eV all of them do, a spread of 0.29 eV. The first polarisation lies at 43° from c and the last nearly perpendicular to the bc plane, 57° apart.", "Up to 11 eV, the mean ε₂, smoothed by 0.1 eV, has peaks of 2.4 at 6.2 eV and 2.2 at 8.9 eV."]}, "run_times": {"this_property": ["HSE06 single point with band energies (28 atoms, 36 k-points, bands at 4 k-points): 38 s on 16 vCPUs (Intel Xeon).", "r²SCAN single point with independent-particle optics (28 atoms, 48 k-points, 24-point k-mesh for the optics, 152 bands, k·p interpolation between the k-points): 2.1 min on 4 vCPUs (Intel Xeon).", "r²SCAN single point with independent-particle optics (28 atoms, 48 k-points, 1 k-point for the optics, 67 empty bands): 42 s on 4 vCPUs (Intel Xeon).", "Together these used 21 vCPU-minutes."]}}